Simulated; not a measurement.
{"formula": "BaAgIn2Ge", "space_group": "I4mm", "property": "optical response and colour of a metal", "method": {"name": "r²SCAN", "program": "dft", "known_error": "In our tests on 21 metals, its reflectance near 633 nm missed the measured one by 4 percentage points in the median, but by 19 to 28 in copper, TiN and AuAl₂, and in an earlier test by 38 in VN."}, "notes": ["The spectrum is that of independent particles, without local fields or spin–orbit coupling. The free electrons' damping isn't calculated, but taken as 0.1 eV. The transitions between bands are smeared by 0.1 eV, and their lifetimes, which would smooth peaks and dips, are left out.", "A reflectance is a flat surface's at normal incidence, and the colour is that of its mirror reflection in daylight. They and ε are means over polarisations. The film is free-standing and has that mean ε, and the sunlight is AM1.5G. The sphere is far smaller than the wavelength, and a value for a range is a mean over photon energy. The dip is the lowest clear local minimum from 390 to 750 nm, and its place is only rough.", "r²SCAN puts the filled d bands of Ag too high, so any transitions from them begin too low, in a true metal by some tenths of an eV.", "The lowest plasmon is taken as the first energy at which ε₁ rises through zero with an ε₂ under 2, or under 5 if that zero is sharp. The strongest peak of energy loss can lie far higher. Over 8 eV ε₁ often grazes zero, so the plasmon can be many eV wide, and another zero could have counted. Its energy hasn't been tested against measurement."], "structure": {"cell": {"a": 4.671, "c": 12.051}, "sites": [["Ba", "2a", 0, 0, 0], ["Ag", "2a", 0, 0, 0.3832], ["In", "4b", 0, 0.5, 0.2481], ["Ge", "2a", 0, 0, 0.6023]], "relaxed_in": "r²SCAN", "starting_structure": "a guess, made by putting other elements into another crystal's structure, and relaxing or resizing it with learned potentials"}, "values": {"unscreened_plasma_energy_of_free_electrons_eV": 3.71, "least_unscreened_plasma_energy_over_polarisations_eV": 1.66, "polarisation_of_plasmon_and_onset": "across c", "lowest_plasmon_eV": 11.02, "interband_onset_eV": null, "reflectance_percent": {"450 nm": 60, "550 nm": 61, "633 nm": 59, "650 nm": 58}, "permittivity_at_633_nm": {"ε1": 6.5, "ε2": 34}, "dip_in_reflectance": {"wavelength_nm": 490, "reflectance_percent": 56}, "interband_ε2": {"0.5 eV": 49, "0.75 eV": 22, "1 eV": 13, "1.25 eV": 16, "1.5 eV": 21, "2 eV": 34, "3 eV": 15, "5 eV": 4.2}, "colour_CIELAB": {"L*": 82, "a*": 1, "b*": 1, "C*": 2}, "sunlight_absorbed_by_an_opaque_piece_percent": 43, "daylight_through_a_10_nm_film_percent": 17, "width_of_hyperbolic_range_eV": 0.46, "absorption_of_a_small_sphere_in_water_um2_per_um3": {"400 to 700 nm": 12, "700 to 1350 nm": 5.4}, "mean_interband_ε2_from_800_to_2500_nm": 21}, "ground_state": {"method": "r²SCAN", "program": "dft", "energy_above_hull_meV_per_atom": 0, "magnetic_order": "none"}, "notes_on_the_results": {"notes": ["The free electrons' plasma energy is 3.71 eV (4.4 across c and 1.7 along c). The plasmon is given for light polarised across c, where the crystal conducts best. That polarisation's ε₁ first rises through zero at 1.17 eV, but with an ε₂ of 12 that is too damped to count as a plasmon. The lowest zero that is sharp, or has little loss, is the plasmon at 11.02 eV.", "Up to 8 eV, the mean ε₂ of the transitions between bands has a local peak of 34 at 2.0 eV. For light polarised across c, the ε₂ of the transitions between bands is already over 1 at 0.3 eV, the lowest energy that is looked at, so no onset is given. A clear window, in which it stays under 1 just above the plasmon, is looked for only where the plasmon lies under 5 eV.", "Between 0.5 and 5 eV, a small sphere of it in water absorbs with its most prominent peak at 1.12 eV, where its cross-section for each volume is 7.4 μm² per μm³ and ε is −3.0 + 12i for the polarisation that absorbs most. By 5 eV that cross-section has risen further, to 124. The sphere's plasmon needs ε₁ near −3.5 and a small ε₂.", "From 0.51 eV to 0.97 eV the crystal is hyperbolic: ε₁ is negative for one polarisation and positive for another, and in both larger in size than ε₂. The loss matters least at 0.80 eV, where ε is −32 + 24i across c and 27 + 20i along c. Its lower end is set by the negative ε₁, and just beyond it ε is −80 + 81i across c. Its upper end is set by the negative ε₁, and just beyond it ε is −14 + 14i across c."]}, "run_times": {"this_property": ["r²SCAN single point with independent-particle optics (5 atoms, 512 k-points, 42 empty bands, k·p interpolation between the k-points): 4.3 min on 4 vCPUs (AMD EPYC)."]}}